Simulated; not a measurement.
{"formula": "Bi2Te3", "space_group": "R-3m", "property": "a dopant's or impurity's charge states, levels and formation energy", "of": {"defect": "N on Te's site", "site": ["Te", "6c", 0, 0, 0.2137]}, "series": ["Guests on Te's site in Bi2Te3 (R-3m)", "N on Te's site in different crystals"], "results": {"r²SCAN+rVV10": {"method": {"name": "r²SCAN+rVV10 supercell at one k-point, searched from several starting structures in PBEsol, corrected for its size, and set against HSE06's band edges, with the energies of the states that are stable or nearly so from a larger supercell of 95 atoms at four k-points", "program": "VASP 6.6.1 for the supercells and the alignment of the band edges, and our DFT code for the host's permittivities, gap in HSE06 and competing phases, with our own scripts for the search, the relaxations and the size correction", "known_error": "As it's run here, 23 levels of single acceptors were 0.20 eV from measured ones on average, or 48% of their mean depth, and mostly too deep. It gave no value for 1 more, which may be the harder ones. For impurities of all sorts it missed our pass mark in Ge, since it lacked over a fifth of the levels and it often mistook the change from one guest to another: 29 levels were 24% of the gap off on average, and mostly too high. The tests of the method as it's run here weren't blind: the calculation, and our rules for which values count, were refined after results on those cases had been seen, though nothing was fitted to them. With earlier builds and no larger supercell, a blind test missed our pass mark on 15 acceptors, whose depths were 0.20 eV from measured ones on average (75% of the mean depth), and mostly too large. Formation energies were checked only for 8 interstitial 3d metals in Si, and were 0.43 eV (16%) from measured ones on average, and mostly too low.", "formation_energies": "They are VASP's, all raised by 0.11 eV, which is our DFT code's difference from it on single points at a charge of −1, each with its own elements. That is because VASP's PAW files here are lighter."}, "values": {"host_band_gap_in_HSE06_eV": 0.84, "stable_charges": [0, -1], "transition_levels": [{"charges": "0/-1", "rests_on": "a hydrogen-like model with r²SCAN's band mass", "above_valence_band_eV": 0.0, "below_conduction_band_eV": 0.84, "kind": "shallow acceptor"}], "formation_energy_with_fermi_level_at_valence_band_top_eV": {"+1": 4.03, "0": 3.67, "-1": 3.67}, "formation_energy_with_fermi_level_in_mid_gap_eV": 3.24, "growth_for_these_energies": {"favours_the_defect": "most", "chemical_potentials_from_elements_at_0_K_eV": {"N": -1.03, "Te": -0.45}, "in_equilibrium_with": ["N₂ gas at 1000 K and 1 bar", "solid Bi₈Te₇ from the Materials Project"]}}, "bader_charges": {"method": "Bader's partition of r²SCAN+rVV10's density in our DFT code, on VASP's structures and spins, in units of e. They are usually much smaller than formal charges.", "by_the_cell's_charge": {"−1": {"guest": -1.33, "atom_that_it_replaces": -0.42, "nearest_neighbours": [{"element": "Bi", "count": 3, "mean_charge": 1.0, "in_the_perfect_crystal": 0.75}]}}}, "second_code": {"method": "Our DFT code repeated the stable states in r²SCAN+rVV10 as single points on VASP's structures and spins, with its own PAW files and its own energies of the elements. It then searched each for a lower electronic state, with the spin free and the atoms held. The structures, the band edges, any change in a larger supercell and any hydrogen-like estimate are taken from the first calculation, so those aren't checked.", "formation_energy_from_the_elements_in_mid_gap": {"VASP_eV": 2.55, "dft_eV": 2.66, "difference_as_percent": 4.5}, "search_by_charge": {"−1": "It found no state more than 0.05 eV lower."}}}, "HSE06": {"method": {"name": "HSE06 supercell at one k-point, with the atoms relaxed from where r²SCAN+rVV10 left them after a search in PBEsol, and corrected for its size, with r²SCAN+rVV10's changes of energy in a larger supercell of 95 atoms at four k-points", "program": "Our DFT code, after the semilocal runs in VASP 6.6.1, with our own scripts for the search, the relaxations and the size correction", "known_error": "As it's run here, 22 levels of single acceptors were 0.12 eV from measured ones on average, or 29% of their mean depth. It gave no value for 2 more, which may be the harder ones. For impurities of all sorts it missed our pass mark in Ge, since it lacked over a fifth of the levels and it often mistook the change from one guest to another: 30 levels were 24% of the gap off on average, and mostly too high. The tests of the method as it's run here weren't blind: the calculation, and our rules for which values count, were refined after results on those cases had been seen, though nothing was fitted to them."}, "values": {"host_band_gap_eV": 0.86, "stable_charges": [0, -1], "transition_levels": [{"charges": "0/-1", "rests_on": "a hydrogen-like model with r²SCAN's band mass", "above_valence_band_eV": 0.0, "below_conduction_band_eV": 0.86, "kind": "shallow acceptor"}]}}, "DD-RSH-CAM": {"method": {"name": "DD-RSH-CAM supercell at one k-point, with the atoms relaxed from where r²SCAN+rVV10 left them after a search in PBEsol, and corrected for its size, with r²SCAN+rVV10's changes of energy in a larger supercell of 95 atoms at four k-points", "program": "Our DFT code, after the semilocal runs in VASP 6.6.1, with our own scripts for the search, the relaxations and the size correction", "known_error": "As it's run here, 20 levels of single acceptors were 0.53 eV from measured ones on average, or 122% of their mean depth, and mostly too deep. We count that as a miss. It gave no value for 4 more, which may be the harder ones. For impurities of all sorts it missed our pass mark in Ge, since it lacked over a fifth of the levels and it often mistook the change from one guest to another: 30 levels were 23% of the gap off on average, and mostly too high. The tests of the method as it's run here weren't blind: the calculation, and our rules for which values count, were refined after results on those cases had been seen, though nothing was fitted to them."}, "values": {"host_band_gap_eV": 0.7, "stable_charges": [0, -1], "transition_levels": [{"charges": "0/-1", "rests_on": "a hydrogen-like model with r²SCAN's band mass", "above_valence_band_eV": 0.0, "below_conduction_band_eV": 0.7, "kind": "shallow acceptor"}]}}}, "agreement": "The functionals r²SCAN+rVV10, HSE06 and DD-RSH-CAM agree that this defect can turn negative (an acceptor level), and that it is stable at a charge of 0 and −1. A level counts here however deep it is, and needn't dope the crystal. The one level that can be compared is (0/−1): r²SCAN+rVV10, HSE06 and DD-RSH-CAM make it shallow by the same hydrogen-like model, and differ by under 1% of the gap. These results aren't independent: the hybrids start from r²SCAN+rVV10's structures and spins, or from each other's, and try no other charge, and r²SCAN+rVV10 takes HSE06's band edges.", "formation_energy_from_the_elements_in_mid_gap": {"about": "The guest comes from its element at 0 K, and any atom that it replaces returns to its own, so no compound limits their chemical potentials. The Fermi level is in the middle of HSE06's gap, and each method has its own lowest charge there. The elements have r²SCAN's structures and magnetic orders in each method, but for weak moments and moves worth under 0.05 eV, and any change that r²SCAN found in a larger supercell is added in each. Unless it's noted otherwise, the r²SCAN and rev-vdW-DF2 values are VASP's, shifted by our DFT code's difference from it on single points in r²SCAN. The HSE06 value comes from the same code and supercells as its levels, with no dispersion forces. The rev-vdW-DF2 value comes from single points in VASP on r²SCAN's structures and spins, at each charge within 0.5 eV of the lowest in r²SCAN. HSE06's and rev-vdW-DF2's formation energies haven't been checked against measurements.", "r²SCAN+rVV10": {"program": "VASP, shifted towards our DFT code", "charge": -1, "energy_eV": 2.66}, "HSE06": {"program": "our DFT code", "charge": -1, "energy_eV": 2.93, "by_charge_with_fermi_level_at_valence_band_top_eV": {"−1": 3.36}}, "rev-vdW-DF2": {"program": "VASP, shifted towards our DFT code", "charge": -1, "energy_eV": 2.55}, "agreement": {"on_the_sign": "they agree", "spread_eV": 0.38, "spread_as_percent_of_the_mean_size": 14}}, "explaining_quantities": {"about": "These are for the first supercell, and the charges that came out stable, except those whose energy is only an estimate. Each functional relaxes from the last one's structure, and stops once it's predicted to gain under 8 meV more (16 in r²SCAN, after its first step), so distances may be a few hundredths of an Å off its own minimum, or still the last one's. One k-point can split bonds that should be equal, by as much as 6% for a soft centre in a narrow gap, and so a splitting of that size doesn't show a real distortion. A guest's move off its site may be false too. Orbitals are Kohn–Sham ones at the supercell's one k-point, which misses the band edges, and count from that functional's own valence-band top with no correction for the cell's charge, so they aren't transition levels. The nearest atoms needn't all be bonded.", "host_band_edges_on_r²SCAN+rVV10's_structure_with_the_mean_potentials_aligned": {"r²SCAN+rVV10": {"valence_band_top_eV": 0.0, "conduction_band_bottom_eV": 0.66}, "HSE06": {"valence_band_top_eV": -0.18, "conduction_band_bottom_eV": 0.66}}, "host_static_permittivity_in_r²SCAN_principal_values": [23.5, 102.9, 102.9], "r²SCAN+rVV10": {"moments_and_shares": "within VASP's atomic spheres", "nearest_atoms_of_the_replaced_atom_Å": {"Bi": [3.05, 3.08, 3.11], "Te": [3.76, 3.81]}, "by_charge": {"-1": {"nearest_atoms_Å": {"Bi": [2.24, 2.25, 2.26], "Te": [3.88, 3.89]}, "guest_off_its_site_Å": 0.96, "largest_move_of_a_host_atom_Å": 0.44, "the_cell's_moment_μB": 0, "highest_filled_orbital": {"eV": -0.29, "percent_on_the_guest": 2}, "lowest_empty_orbital": {"eV": 1.06, "percent_on_the_guest": 2}}}}, "HSE06": {"moments_and_shares": "Hirshfeld's and Voronoi's, in our DFT code", "nearest_atoms_of_the_replaced_atom_Å": {"Bi": [3.05, 3.07, 3.09]}, "by_charge": {"-1": {"nearest_atoms_Å": {"Bi": [2.23, 2.23, 2.25]}, "guest_off_its_site_Å": 0.97, "largest_move_of_a_host_atom_Å": 0.45, "the_cell's_moment_μB": 0, "highest_filled_orbital": {"eV": -0.29, "percent_on_the_guest": 1}, "lowest_empty_orbital": {"eV": 1.34, "percent_on_the_guest": 3}}}}, "DD-RSH-CAM": {"moments_and_shares": "Hirshfeld's and Voronoi's, in our DFT code", "nearest_atoms_of_the_replaced_atom_Å": {"Bi": [3.05, 3.08, 3.11], "Te": [3.76, 3.81]}, "by_charge": {"-1": {"nearest_atoms_Å": {"Bi": [2.23, 2.24, 2.25], "Te": [3.87, 3.88]}, "guest_off_its_site_Å": 0.97, "largest_move_of_a_host_atom_Å": 0.45, "the_cell's_moment_μB": 0, "highest_filled_orbital": {"eV": -0.32, "percent_on_the_guest": 1}, "lowest_empty_orbital": {"eV": 1.15, "percent_on_the_guest": 3}}}}}, "structure": {"host": {"relaxed_in": "r²SCAN+rVV10", "relaxed_by": "our DFT code", "cell": {"a": 4.395, "c": 31.38}, "sites": [["Bi", "6c", 0, 0, 0.3984], ["Te", "3a", 0, 0, 0], ["Te", "6c", 0, 0, 0.2137]], "starting_structure": "a measured one from the Crystallography Open Database"}, "defect_in_r²SCAN+rVV10": {"supercell_vectors_Å": [[-10.987, 3.806, 0.0], [-2.197, 6.344, -10.46], [-2.197, -8.881, -10.46]], "the_16_nearest_atoms_from_the_guest_by_charge_Å": {"-1": [["Bi", -1.84, -1.07, 0.71], ["Bi", 1.84, -1.07, 0.73], ["Bi", 0.0, 2.13, 0.75], ["Te", 2.23, 1.25, 2.92], ["Te", -2.25, 1.27, 2.9], ["Te", -0.03, -2.61, 2.88], ["Te", -2.1, -3.72, -0.99], ["Te", -2.17, 3.72, -0.95], ["Te", -4.31, 0.05, -0.98], ["Te", 4.32, 0.02, -0.95], ["Te", 2.21, 3.71, -0.95], ["Te", 2.18, -3.75, -0.97], ["Te", 2.14, 1.16, -3.83], ["Te", -2.17, 1.14, -3.84], ["Te", 0.0, -2.55, -3.8], ["Bi", -0.02, -0.06, 4.94]]}}}, "notes": {"on all the methods": ["Charges from +1 to −1 were calculated, in a supercell of 50 atoms whose images lie 11.6 Å apart. There, at one mean-value k-point, away from Γ, VASP relaxed 57 defect structures with PBEsol, and then, with r²SCAN+rVV10, the best at each charge that the defect held. A relaxation stops, often at its first step in the second functional, once it is predicted to gain under 4 meV more in the first or 8 meV in the second (16 after its first step), and that gain is counted. One that runs out of steps may have up to 50 meV left. The size correction (after Kumagai and Oba) uses a static permittivity of 23 to 103 by axis. Of the structures in PBEsol, 24 began from random distortions on the reported site, at charges of +1 and −1, and nine of these came to no usable end. Where PBEsol left other forms near the best there, the lowest few were relaxed in r²SCAN+rVV10 too. Last, four in PBEsol began from the best structure of a nearby charge. That stage found no clearly lower state that is counted. Each of two sites of Te had its own search through the charges. The numbers here are for the site Te2, on which the defect costs least in r²SCAN+rVV10, to within 0.05 eV, at a charge of −1.", "The levels on the other site are only for information, and are from r²SCAN+rVV10's energies in the first supercell, counted from HSE06's valence-band top. On Te1 it costs 0.35 eV more in mid-gap, and has (0/−1) shallow, under 0.01 eV from the valence-band top by a hydrogen-like model.", "Only the nearest neighbours are listed, so longer bonds may be left out.", "An element's sites are numbered in the order in which the structure lists them.", "Every value leaves out spin–orbit coupling, which in r²SCAN+rVV10 narrows the host's gap by 0.60 eV (88%).", "The host was relaxed with its symmetry kept. On a coarser k-mesh that both codes took, VASP's gap with the supercell's PAW files differs from our DFT code's in HSE06 by −0.060 eV (−7.1%), and in DD-RSH-CAM by −0.023 eV (−3.4%). The conduction-band bottom is set by our DFT code's gap, so depths below it from VASP's cells would change by as much against VASP's own.", "DD-RSH-CAM's share of exact exchange comes from the electronic permittivity in r²SCAN, and wasn't made self-consistent. Fitted to the screening in the random-phase approximation on r²SCAN's bands, its inverse range is 1.16 Å⁻¹.", "Spin–orbit coupling closes the host's gap in r²SCAN, or nearly does, and may invert its bands, so that gap's change may understate how far the edges move.", "The search can still miss a lower structure. In 91 settled defects of a random sample, twelve further random starting structures at each charge that they held lowered the least energy at some Fermi level by over 0.1 eV in 11, in r²SCAN's first supercell. The median of those falls was 0.4 eV (17% of the gap), and the largest 1.9 eV. Counting unstable charges too, 27 of 424 states fell by over 0.1 eV. This record's values include no such further random structures.", "To scale any error here, 0.1 eV is 12% of this crystal's gap in HSE06. The tests and other runs of ours that the methods' notes cite mostly used earlier builds of the programs."], "on r²SCAN+rVV10": ["Aligned by the mean electrostatic potential, HSE06's valence-band top lies 0.18 eV below r²SCAN+rVV10's, and its conduction-band bottom level with r²SCAN+rVV10's, whose gap is 0.66 eV with the supercell's settings. Unless it is said below, a deep level stays put while those edges move, so its depth changes by that edge's shift.", "With r²SCAN+rVV10, VASP also relaxed the states that are stable or nearly so in a larger supercell, of 95 atoms whose images lie 15.2 Å apart, and corrected them likewise. That changed their energies by −0.19 eV at −1. In that cell they and the perfect crystal were last relaxed with four k-points in place of one, which by itself changed their energies by up to 0.07 eV. The results include those changes, while the structures are the first cell's. Any other charge takes the change of the nearest one that was repeated. Counting from the valence-band top, the first cell alone gave (0/−1) shallow, under 0.01 eV from the valence-band top by a hydrogen-like model. A still larger cell might move the formation energy by up to as much again, either way.", "The level (0/−1) is shallow: no deeper state of its hole was found by a search that began in PBEsol, and a hydrogen-like model with a calculated band mass of 0.22 free-electron masses binds it by under 0.01 eV. No positive state was found to be stable in the gap (though the crossing (+1/−1) lies only 0.18 eV inside the valence band).", "At a charge of −1, it has 3 Bi at 2.25 Å, where Te had 3 Bi at 3.06 Å, and lies 1.0 Å off the site.", "At a charge of +1 it or the atoms near it can rearrange, but the best such structure that was found misses being stable by 0.36 eV where it comes nearest: it has 1 Te at 2.10 Å and 2 Bi at 2.29 to 2.32 Å, where Te had 3 Bi at 3.06 Å (of which 1 Bi is now 4.32 Å away), and lies 1.0 Å off the site, and one Te atom has moved 1.0 Å towards the defect's site.", "N₂ is taken as no richer than at 1000 K and 1 bar, and all else is at 0 K.", "The chemical potentials rest on energies at 0 K in r²SCAN+rVV10, by our DFT code, of the elements, the host and any competing phases, each relaxed within its symmetry and searched for lower magnetic states in small cells. Those phases were picked from lists of known and predicted crystals by earlier calculations and learned potentials' estimates, so one may have been missed. Unmeasured cells that seem to be only the host with a little of the guest weren't counted.", "The potentials depend on a compound of which our lists have no measured structure. If it isn't really so stable, the defect would usually cost less."], "on HSE06": ["Our DFT code then relaxed the perfect cell and four of the defect's structures in HSE06, on the same lattice but without dispersion forces. The perfect cell's atoms moved by up to 0.03 Å, which gained 0.03 eV, and the defect's structures were given the same moves beforehand. The valence-band top and the gap of 0.86 eV are HSE06's by our DFT code for the crystal's own cell, whose atoms were relaxed likewise, but on a k-mesh and with its symmetry kept. That widened the gap by 0.02 eV.", "At each structure's end our DFT code searched for a lower electronic state, with the net spin free. The atoms were held in that search, so it can miss a state that is lower only once they have moved. For the states that count it found none more than 0.03 eV lower.", "With r²SCAN+rVV10, VASP also relaxed the states that are stable or nearly so in a larger supercell, of 95 atoms whose images lie 15.2 Å apart, and corrected them likewise. That changed their energies by −0.19 eV at −1. In that cell they and the perfect crystal were last relaxed with four k-points in place of one, which by itself changed their energies by up to 0.07 eV. HSE06 wasn't run in that cell, and its energies at those charges are given the same changes. Any other charge takes the change of the nearest one that was repeated.", "As the Fermi level rises through the gap, the defect's charge goes from 0 to −1. (0/−1) is shallow: no deeper state of its hole was found, and a hydrogen-like model with a calculated band mass of 0.22 free-electron masses binds it by under 0.01 eV. No positive state was found to be stable in the gap (though the crossing (+1/−1) lies only 0.10 eV inside the valence band).", "Counting from the valence-band top, the study from r²SCAN+rVV10's energies, in HSE06's gap of 0.84 eV on r²SCAN's structure, has (0/−1) shallow, under 0.01 eV from the valence-band top by a hydrogen-like model.", "At a charge of −1, it has 3 Bi at 2.23 to 2.25 Å, where Te had 3 Bi at 3.05 Å, and lies 1.0 Å off the site.", "At a charge of +1 it can rearrange, but the best such structure that was found misses being stable by 0.21 eV where it comes nearest: it has 1 Te at 2.10 Å and 2 Bi at 2.26 to 2.29 Å, where Te had 3 Bi at 3.05 Å (of which 1 Bi is now 4.36 Å away), and lies 1.0 Å off the site, and one Te atom has moved 1.0 Å towards the defect's site.", "The defect's own relaxation in HSE06 gained 0.06 eV at +1, 0.04 eV at 0 and 0.02 eV at −1.", "These further numbers aren't settled. Another state at a charge of 0 isn't counted, since some of the charge is in a band. If it is counted, then by HSE06's own states, at +1, 0 and −1, (0/−1) lies 0.18 eV inside the valence band. The energy of so spread a hole depends on the cell. At its one k-point, the perfect crystal's highest filled level lies 0.29 eV below the valence-band top, and the hole gains up to 0.07 eV by exchange with itself.", "A shallow level's depth isn't the hybrid's own, since the model takes the mass and permittivity that the study in r²SCAN used."], "on DD-RSH-CAM": ["Our DFT code then relaxed the perfect cell and four of the defect's structures in DD-RSH-CAM, on the same lattice but without dispersion forces. The perfect cell's atoms hardly moved. The valence-band top and the gap of 0.70 eV are DD-RSH-CAM's by our DFT code for the crystal's own cell, whose atoms were relaxed likewise, but on a k-mesh and with its symmetry kept. That hardly changed the gap. DD-RSH-CAM's share of exact exchange falls from 100% at short range to 4% at long range, which is the inverse of the crystal's electronic permittivity, and is half way between at 0.4 Å.", "At each structure's end our DFT code searched for a lower electronic state, with the net spin free. The atoms were held in that search, so it can miss a state that is lower only once they have moved. For the states that count it found none more than 0.03 eV lower.", "With r²SCAN+rVV10, VASP also relaxed the states that are stable or nearly so in a larger supercell, of 95 atoms whose images lie 15.2 Å apart, and corrected them likewise. That changed their energies by −0.19 eV at −1. In that cell they and the perfect crystal were last relaxed with four k-points in place of one, which by itself changed their energies by up to 0.07 eV. DD-RSH-CAM wasn't run in that cell, and its energies at those charges are given the same changes. Any other charge takes the change of the nearest one that was repeated.", "As the Fermi level rises through the gap, the defect's charge goes from 0 to −1. (0/−1) is shallow: no deeper state of its hole was found, and a hydrogen-like model with a calculated band mass of 0.22 free-electron masses binds it by under 0.01 eV. No positive state was found to be stable in the gap (though the crossing (+1/−1) lies only 0.23 eV inside the valence band).", "Counting from the valence-band top, the study from r²SCAN+rVV10's energies, in HSE06's gap of 0.8 eV, has (0/−1) shallow, under 0.01 eV from the valence-band top by a hydrogen-like model.", "At a charge of −1, it has 3 Bi at 2.24 Å, where Te had 3 Bi at 3.06 Å, and lies 1.0 Å off the site.", "At a charge of +1 it can rearrange, but the best such structure that was found misses being stable by 0.47 eV where it comes nearest: it has 1 Te at 2.09 Å and 2 Bi at 2.28 to 2.31 Å, where Te had 3 Bi at 3.06 Å (of which 1 Bi is now 4.34 Å away), and lies 1.0 Å off the site, and one Te atom has moved 1.0 Å towards the defect's site.", "The defect's own relaxation in DD-RSH-CAM gained 0.02 eV at +1, 0.02 eV at 0 and 0.02 eV at −1.", "These further numbers aren't settled. Another state at a charge of 0 isn't counted, since some of the charge is in a band. If it is counted, then by DD-RSH-CAM's own states, at +1, 0 and −1, (0/−1) lies 0.22 eV inside the valence band. The energy of so spread a hole depends on the cell. At its one k-point, the perfect crystal's highest filled level lies 0.32 eV below the valence-band top, and the hole gains up to 0.07 eV by exchange with itself.", "A shallow level's depth isn't the hybrid's own, since the model takes the mass and permittivity that the study in r²SCAN used."]}, "run_times": ["HSE06 single point, with a search for lower states, in our DFT code (50 atoms): 576 s on 8 vCPUs (AMD EPYC).", "HSE06 relaxation, with a search for lower states, in our DFT code, 5 runs (50 atoms): 787 to 2,306 s each on 8 vCPUs (AMD EPYC, Intel Xeon).", "HSE06 band edges of the host in our DFT code, 2 runs (5 atoms): 11 to 15 s each on 16 vCPUs (AMD EPYC).", "HSE06 relaxation of the host's own cell in our DFT code (5 atoms): 56 s on 8 vCPUs (Intel Xeon).", "DD-RSH-CAM single point, with a search for lower states, in our DFT code (50 atoms): 1,816 s on 8 vCPUs (Intel Xeon).", "DD-RSH-CAM relaxation, with a search for lower states, in our DFT code, 5 runs (50 atoms): 962 to 3,464 s each on 8 vCPUs (Intel Xeon).", "DD-RSH-CAM band edges of the host in our DFT code (5 atoms): 17 s on 16 vCPUs (AMD EPYC).", "DD-RSH-CAM relaxation of the host's own cell in our DFT code (5 atoms): 15 s on 8 vCPUs (AMD EPYC).", "HSE06 single point of a reference in our DFT code, 2 runs (2 to 3 atoms): 8 to 46 s each on 8 vCPUs (AMD EPYC).", "r²SCAN+rVV10 single point, with a search for lower states, in our DFT code, 2 runs (50 atoms): 81 to 193 s each on 8 vCPUs (AMD EPYC, Intel Xeon).", "r²SCAN+rVV10 single point of a reference in our DFT code, 2 runs (2 to 3 atoms): 3 to 7 s each on 8 vCPUs (AMD EPYC)."]}